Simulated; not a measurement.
{"formula": "Li2CeF6", "space_group": "P-31m", "property": "effective masses", "method": {"name": "r²SCAN without spin–orbit coupling or phonons, as the bare bands' conductivity masses, averaged over each edge's carriers at 300 K", "program": "Our DFT code and BoltzTraP2 26.3.1"}, "notes": ["A carrier's mass is the harmonic mean over directions.", "The distance to the next band is the least at one k-point, among the states within 0.1 eV of the edge.", "Values are capped at 50 mₑ. A heavier mass is only rough, and the interpolation's noise can make it far too light.", "Coordinates of k are in the reciprocal axes of the conventional cell.", "The remaining notes are on the crystal's structure and ground state.", "The gap of a halide in r²SCAN is typically 25 to 35% too narrow, by our tests."], "caution": "Some of these results are doubtful; see the notes after them.", "values": {"electron_mass_mₑ": "over 50", "electron_density_of_states_mass_mₑ": "over 50", "conduction_bottom_at": "L", "distance_to_the_next_conduction_band_eV": 0.18, "hole_mass_mₑ": 4.1, "hole_masses_by_direction_mₑ": {"in the ab plane": 3.9, "along c": 4.7}, "hole_density_of_states_mass_mₑ": 12, "effective_density_of_valence_states_at_300_K_per_cm3": 1.1e+21, "valence_top_at": "near k = (0.24, 0, 0)", "distance_to_the_next_valence_band_eV": 0.04}, "structure": {"cell": {"a": 5.039, "c": 4.873}, "sites": [["Li", "2c", "1/3", "2/3", 0], ["Ce", "1b", 0, 0, 0.5], ["F", "6k", 0.3463, 0, 0.2326]], "relaxed_in": "r²SCAN", "starting_structure": "a calculated one, made by putting other elements into a structure from the Materials Project or the Crystallography Open Database and relaxing it with the learned potential PET-OMat"}, "ground_state": {"method": "r²SCAN", "program": "our DFT code", "energy_above_hull_meV_per_atom": 3, "magnetic_order": "none"}, "repeats": [{"of": "a calculation of effective masses", "report": ["Carrier masses, on the structure that our DFT code relaxed, by BoltzTraP2 on VASP's bands in r²SCAN without spin–orbit coupling, whose gap is 3.08 eV. They are averaged over the carriers in all of a band edge's valleys at 300 K, with one relaxation time. Below, k is in the reciprocal axes of the conventional cell. The figures below are only a guide, and don't count as a repeat, whether they agree or not.", "Electrons, whose edge lies at L: 780 mₑ in the ab plane and 790 along c, with a harmonic mean of 780. Their density-of-states mass, with all bands and valleys, is 66 mₑ. At the edge's own wavevector, the next band lies 0.24 eV higher. Among the states within 0.1 eV of the edge, that vertical distance falls to about 0.19 eV.", "Holes, whose edge lies at a point near k = (0.24, 0, 0): 3.90 mₑ in the ab plane and 4.66 along c, with a harmonic mean of 4.12. Their density-of-states mass, with all bands and valleys, is 11.6 mₑ. At the edge's own wavevector, the next band lies 0.17 eV lower. Among the states within 0.1 eV of the edge, that vertical distance falls to about 0.02 eV.", "A mass over 50 mₑ is only rough, and the interpolation's noise can make it far too light.", "The interpolation failed this tool's checks on a uniform k-mesh of 576 points, so these masses are from one of 1,452, with any finer points near the band edges.", "Each run chooses its own uniform k-mesh, which here has 1,452 points, so part of any difference from another run may be the mesh's.", "VASP's mean masses are over 50 mₑ for electrons and 4.12 for holes. These masses aren't settled, since they fail this tool's usual checks: the electrons' interpolated slopes are too far from the calculated ones."], "run_times": {"this_calculation": ["BoltzTraP2, band interpolation and Boltzmann transport (9 atoms, 10 bands, 277 irreducible k-points): 10 s on 4 vCPUs (Intel Xeon).", "BoltzTraP2, band interpolation and Boltzmann transport (9 atoms, 10 bands, 1,662 irreducible k-points): 3.7 min on 32 vCPUs (AMD EPYC)."]}}], "notes_on_the_results": {"notes": ["Electrons, whose edge lies at L: 770 mₑ in all directions. Their density-of-states mass, with all bands and valleys, is 63 mₑ. At the edge's own wavevector, the next band lies 0.24 eV higher. Among the states within 0.1 eV of the edge, that vertical distance falls to about 0.18 eV.", "The conduction band may be cerium's 4f, which r²SCAN misplaces."], "on_the_method": {"known_error": "We have no test on bands as narrow as its electrons' and holes', whose masses depend strongly on the functional, and whose real carriers often hop as small polarons."}}, "run_times": {"this_property": ["Our DFT code, r²SCAN single point with band energies, 2 runs (9 atoms, 96 k-points): 6 s (bands at 2 k-points) and 7 s (bands at 70 k-points) on 4 vCPUs.", "Our DFT code, r²SCAN single point with band energies, 3 runs (9 atoms, 96 k-points): from 6 s (bands at 257 k-points) to 9 s (bands at 320 k-points) on 16 vCPUs (AMD EPYC), summing to 21 s.", "BoltzTraP2, band interpolation and Boltzmann transport (9 atoms, 10 bands, 287 irreducible k-points): 10 s on 4 vCPUs (Intel Xeon).", "Together these used 7.1 vCPU-minutes."]}}